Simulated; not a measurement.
{"material": "V₃Pt on ZnO(10-10)", "family": "contacts to zinc oxide and gallium oxide", "design": {"semiconductor": "ZnO", "face": "(10-10)", "contact": "V3Pt"}, "name": "V₃Pt on ZnO(10-10)", "semiconductor": "ZnO", "semiconductor_face": "(10-10)", "contact": "V3Pt", "contact_structure": "relaxed from COD 1538794", "contact_space_group": "Pm-3n", "spin": "none, so any magnetic order is left out", "terminating_element": null, "segregated_element": null, "method": "Periodic cells of alternating semiconductor and contact, each with two interfaces and its own orientation of the contact, which takes the strain. The learned potential PET-MAD chose each cell's endings and arrangement. Our DFT code then relaxed all but the semiconductor's middle in r²SCAN (PAW, 480 eV). A barrier joins r²SCAN's Fermi level to the bulk's HSE06 band edges through the electrostatic potential in that middle, with spin–orbit coupling in the valence edge. It and the interface energy are means of the cell's two interfaces. The interface energy is against the bulk semiconductor and the strained contact, whose strain energy is the learned potential's, at the chemical potentials given, which are in the middle of any range that is left free, and against the pure element for any added atoms. That with no reservoir has each cell at the potentials that favour it least, of those that the two crystals allow. A relaxation has settled once its forces are under 0.12 eV/Å and the next step promises under 0.03 eV, or once they are under 0.35 eV/Å and two steps have gained under 0.03 eV.", "check_against_measurements": {"summary": "This method failed its comparison with measurements on such contacts. Against published electron barriers of 28 contacts on ZnO and β-Ga₂O₃, it was 0.57 eV off (root mean square), and 0.28 eV too low on average. The difference between two contacts was 0.75 eV off, which is worse than the 0.25 eV of predicting none, as it makes barriers vary with the metal far more than measured ones do. Compounds and interface energies are unchecked. That comparison came before the search was made to favour stoichiometric faces, and a rerun of most of its cases was still worse than predicting none. The calculated gaps of ZnO and β-Ga₂O₃ are only 2.50 and 4.19 eV, against a measured 3.35 (as quoted in Allen's thesis, University of Canterbury, 2008) and 4.88 (as quoted by Mock et al., Physical Review B 96, 245205, 2017), so hole barriers are probably too low. So these values are this method's, and aren't known to be a real contact's.", "properties": {}}, "notes": ["with one cell, the barrier is that of the arrangement found, and another search could give a different one", "every interface is clean and at 0 K; the search lets the outer 3 to 4 Å of each crystal mix, which for a reactive metal can take up most or all of the contact, as that may be only 11 Å thick", "the search is short and can miss the lowest arrangement, and the barriers have no image lowering or band bending", "the k-mesh is shifted to leave out the zone's centre, so states at a band's very edge aren't sampled; a negative barrier means that the Fermi level lies in the band, and its size is rough", "VASP supplied the band edges' small steps from the k-mesh to the true extrema, and the spin–orbit shift", "in choosing the cells, any more or less O than a stoichiometric face has was priced at whichever end of the semiconductor's range of chemical potentials favours it least"], "caution": "Some of these results are doubtful; see the notes after them.", "electron_barrier_eV": 0.01, "hole_barrier_eV": 2.49, "hse06_band_gap_eV": 2.5, "interface_energy_J_per_m2": 1.21, "interface_energy_with_no_reservoir_J_per_m2": 1.24, "values_are": "means over the cells", "cells_without_a_result": 0, "barrier_standard_error_eV": 0.27, "barrier_standard_error_is": "from the 0.27 eV by which such a contact's cells usually scatter", "chemical_potentials_against_the_elements_eV": {"Zn": -1.64, "O": -1.64, "V": -0.32, "Pt": -0.97}, "cells": [{"contact_face": "(100)", "contact_strains_percent": [3.0, -4.2], "area_angstrom2": 67.7, "formula": "O72Pt21V62Zn72", "electron_barrier_eV": 0.01, "hole_barrier_eV": 2.49, "interface_energy_J_per_m2": 1.21, "rough_electron_barriers_at_the_semiconductors_upper_and_lower_faces_from_the_field_in_its_middle_eV": [-0.21, 0.22], "k_mesh": [4, 4, 1], "largest_force_eV_per_angstrom": 0.058, "relaxation_settled": true, "thickest_mixed_layer_angstrom": 1.1, "contact_atoms": 83, "contact_atoms_over_3.6_angstrom_from_the_semiconductors": 57, "structure_from_the_learned_potential": {"lattice_angstrom": [[-6.478, 0.0, 0.0], [-3.239, -10.451, 0.0], [-0.056, 0.602, 42.044]], "species": ["V", "V", "Pt", "V", "Pt", "V", "V", "V", "Pt", "V", "V", "V", "Pt", "V", "Pt", "V", "V", "V", "V", "Pt", "V", "Zn", "V", "O", "O", "Zn", "O", "O", "Zn", "Zn", "Zn", "O", "Zn", "O", "Zn", "Zn", "O", "O", "O", "Zn", "Zn", "O", "O", "O", "Zn", "Zn", "Zn", "O", "O", "Zn", "Zn", "Zn", "O", "O", "O", "O", "O", "O", "Zn", "Zn", "Zn", "Zn", "Zn", "O", "Zn", "O", "Zn", "O", "Zn", "O", "Zn", "O", "Zn", "O", "Zn", "O", "Zn", "O", "Zn", "O", "Zn", "O", "Zn", "O", "Zn", "O", "Zn", "O", "Zn", "O", "Zn", "O", "Zn", "O", "Zn", "O", "Zn", "O", "Zn", "O", "Zn", "O", "Zn", "O", "Zn", "O", "Zn", "O", "Zn", "O", "Zn", "O", "Zn", "O", "Zn", "O", "Zn", "O", "Zn", "O", "Zn", "O", "Zn", "O", "Zn", "O", "Zn", "Zn", "Zn", "Zn", "O", "O", "O", "O", "O", "Zn", "O", "Zn", "Zn", "O", "O", "Zn", "Zn", "Zn", "O", "O", "Zn", "O", "Zn", "O", "O", "O", "Zn", "Zn", "O", "Zn", "O", "Zn", "V", "Zn", "O", "O", "O", "O", "Zn", "Zn", "Zn", "V", "V", "V", "V", "V", "Pt", "Pt", "V", "Pt", "V", "V", "V", "Pt", "V", "Pt", "Pt", "V", "V", "V", "V", "V", "V", "V", "V", "V", "V", "V", "V", "V", "V", "Pt", "Pt", "Pt", "V", "V", "V", "V", "V", "V", "V", "V", "V", "Pt", "Pt", "Pt", "V", "V", "V", "V", "V", "V", "V", "V", "V", "Pt", "Pt", "Pt", "V", "V", "V"], "cartesian_positions_angstrom": [[-4.434, -2.44, -16.265], [-6.103, -7.74, -16.237], [-6.886, -3.345, -16.222], [-4.44, -9.43, -16.176], [-3.643, -6.838, -16.198], [-6.114, -0.721, -16.176], [-2.842, -4.247, -16.164], [-7.681, -5.943, -16.141], [-6.887, -10.3, -16.123], [-5.232, -5.058, -15.1], [-2.03, -1.617, -15.002], [-8.543, -8.593, -14.925], [-6.801, -6.912, -13.881], [-6.161, -2.374, -13.893], [-3.678, -3.241, -13.874], [-4.396, -7.735, -13.819], [-7.678, -4.245, -13.743], [-4.466, -0.677, -13.727], [-2.815, -5.967, -13.723], [-3.731, -10.314, -13.692], [-6.106, -9.515, -13.638], [-5.202, -5.133, -12.626], [-8.534, -8.515, -12.538], [-6.77, -3.125, -12.358], [-3.425, -7.298, -12.302], [-1.938, -1.826, -12.314], [-1.979, -5.094, -12.286], [-7.375, -10.025, -12.133], [-4.7, -2.922, -11.656], [-6.041, -7.375, -11.554], [-4.75, -10.356, -10.45], [-7.924, -7.428, -10.433], [-8.134, -5.368, -10.371], [-1.734, -1.878, -10.331], [-4.722, -0.061, -10.206], [-4.896, -5.207, -10.199], [-4.892, -1.997, -10.048], [-4.957, -7.202, -9.972], [-3.151, -9.823, -9.452], [-3.183, -7.827, -9.438], [-6.65, -2.64, -9.372], [-3.212, -4.652, -9.347], [-6.612, -4.622, -9.345], [-6.339, -9.883, -9.338], [-3.178, -2.664, -9.252], [-6.536, -7.964, -9.056], [-6.466, -0.012, -7.523], [-3.2, -7.244, -7.532], [-6.523, -1.992, -7.507], [-6.515, -5.219, -7.453], [-3.238, -5.259, -7.448], [-3.188, -0.048, -7.431], [-3.236, -2.013, -7.429], [-6.503, -7.194, -7.324], [-8.084, -9.857, -6.577], [-4.871, -4.606, -6.565], [-4.814, -9.816, -6.558], [-1.644, -4.6, -6.518], [-4.899, -2.62, -6.553], [-4.81, -7.831, -6.53], [-1.615, -2.627, -6.492], [-8.14, -7.878, -6.477], [-1.62, -5.225, -4.645], [-8.103, -7.202, -4.652], [-4.859, -5.214, -4.668], [-4.85, -7.198, -4.675], [-8.099, -10.456, -4.666], [-4.862, -1.984, -4.691], [-4.854, -10.434, -4.665], [-1.619, -1.962, -4.659], [-3.239, -7.831, -3.74], [-3.239, -9.811, -3.74], [-6.478, -7.831, -3.74], [-6.478, -9.811, -3.74], [-6.478, -2.605, -3.74], [-6.478, -4.585, -3.74], [-3.239, -2.605, -3.74], [-3.239, -4.585, -3.74], [-6.478, -5.218, -1.87], [-6.478, -7.198, -1.87], [-3.239, -5.218, -1.87], [-3.239, -7.198, -1.87], [-6.478, -10.444, -1.87], [-3.239, -1.973, -1.87], [-3.239, -10.444, -1.87], [-6.478, -1.973, -1.87], [-8.097, -7.831, -0.935], [-8.097, -9.811, -0.935], [-4.858, -7.831, -0.935], [-4.858, -9.811, -0.935], [-4.858, -2.605, -0.935], [-4.858, -4.585, -0.935], [-1.619, -2.605, -0.935], [-1.619, -4.585, -0.935], [-4.858, -5.218, 0.935], [-4.858, -7.198, 0.935], [-1.619, -5.218, 0.935], [-8.097, -7.198, 0.935], [-4.858, -10.444, 0.935], [-1.619, -1.973, 0.935], [-8.097, -10.444, 0.935], [-4.858, -1.973, 0.935], [-6.478, -7.831, 1.87], [-6.478, -9.811, 1.87], [-3.239, -7.831, 1.87], [-3.239, -9.811, 1.87], [-3.239, -2.605, 1.87], [-3.239, -4.585, 1.87], [-6.478, -2.605, 1.87], [-6.478, -4.585, 1.87], [-3.239, -5.218, 3.74], [-3.239, -7.198, 3.74], [-6.478, -5.218, 3.74], [-6.478, -7.198, 3.74], [-3.239, -10.444, 3.74], [-6.478, -1.973, 3.74], [-6.478, -10.444, 3.74], [-3.239, -1.973, 3.74], [-4.86, -7.833, 4.639], [-4.865, -9.811, 4.653], [-8.097, -7.821, 4.664], [-8.084, -9.807, 4.675], [-1.623, -2.623, 4.654], [-1.624, -4.602, 4.707], [-4.853, -2.598, 4.66], [-4.859, -4.576, 4.674], [-1.648, -0.044, 6.458], [-4.865, -5.248, 6.499], [-4.767, -0.001, 6.503], [-1.674, -5.243, 6.562], [-4.894, -7.22, 6.524], [-8.109, -7.227, 6.571], [-4.816, -1.983, 6.572], [-1.618, -2.02, 6.572], [-3.234, -9.794, 7.28], [-6.445, -2.706, 7.393], [-6.486, -4.66, 7.462], [-3.282, -7.819, 7.447], [-6.481, -7.862, 7.466], [-3.298, -4.61, 7.526], [-6.408, -9.861, 7.556], [-3.226, -2.634, 7.535], [-6.453, -0.211, 8.927], [-6.449, -5.279, 9.301], [-6.421, -2.09, 9.302], [-3.402, -7.235, 9.344], [-3.458, -5.244, 9.39], [-6.493, -7.286, 9.381], [-3.126, -0.039, 9.415], [-3.157, -2.003, 9.49], [-8.16, -9.868, 9.971], [-1.699, -4.703, 10.104], [-8.187, -7.865, 10.205], [-1.514, -2.764, 10.268], [-5.001, -4.473, 10.405], [-4.907, -7.908, 10.402], [-4.482, -10.009, 10.41], [-4.831, -2.5, 10.428], [-9.382, -10.086, 11.472], [-8.039, -5.663, 11.717], [-5.182, -1.08, 11.976], [-0.899, -2.609, 12.186], [-5.468, -8.056, 12.252], [-3.672, -6.047, 12.363], [-5.232, -4.658, 12.378], [-2.146, -0.961, 12.588], [-8.385, -8.082, 12.623], [-6.113, -1.893, 13.591], [-4.435, -0.216, 13.723], [-6.099, -8.89, 13.729], [-4.517, -7.151, 13.76], [-1.252, -3.583, 13.769], [-3.645, -9.743, 13.85], [-6.999, -6.153, 13.898], [-2.995, -5.343, 13.924], [-3.706, -2.81, 13.919], [-5.346, -4.493, 15.031], [-2.048, -0.961, 15.082], [-8.582, -7.994, 15.104], [-6.933, -2.745, 16.165], [-6.155, -7.127, 16.192], [-6.948, -9.716, 16.222], [-3.72, -6.237, 16.247], [-6.145, -0.176, 16.221], [-4.5, -1.843, 16.229], [-4.502, -8.813, 16.239], [-2.908, -3.633, 16.285], [-7.738, -5.342, 16.302], [-5.334, -4.49, 17.425], [-2.076, -1.002, 17.429], [-8.57, -7.981, 17.432], [-1.247, -3.62, 18.61], [-4.496, -0.145, 18.631], [-4.505, -7.12, 18.65], [-6.151, -1.858, 18.618], [-6.151, -8.831, 18.635], [-2.919, -5.345, 18.642], [-3.71, -2.738, 18.637], [-3.704, -9.714, 18.636], [-6.941, -6.245, 18.64], [-5.328, -4.488, 19.806], [-2.085, -1.007, 19.815], [-8.566, -7.977, 19.839], [-6.154, -0.15, 21.046], [-6.152, -7.118, 21.057], [-2.912, -3.633, 21.025], [-4.499, -1.858, 21.047], [-4.499, -8.832, 21.047], [-7.734, -5.342, 21.027], [-6.943, -2.744, 21.03], [-6.942, -9.718, 21.047], [-3.705, -6.228, 21.045], [-5.328, -4.49, 22.26], [-2.086, -1.003, 22.278], [-8.563, -7.974, 22.259], [-1.261, -3.63, 23.427], [-4.492, -0.135, 23.468], [-4.491, -7.116, 23.445], [-6.156, -1.852, 23.436], [-6.155, -8.83, 23.461], [-2.904, -5.343, 23.44], [-3.699, -2.755, 23.437], [-3.706, -9.708, 23.462], [-6.951, -6.222, 23.451], [-5.316, -4.493, 24.643], [-2.101, -0.995, 24.665], [-8.559, -7.979, 24.656]]}, "structure_relaxed_in_r2scan": {"lattice_angstrom": [[-6.478, 0.0, 0.0], [-3.239, -10.451, 0.0], [-0.054, 0.591, 42.049]], "species": ["V", "V", "Pt", "V", "Pt", "V", "V", "V", "Pt", "V", "V", "V", "Pt", "V", "Pt", "V", "V", "V", "V", "Pt", "V", "Zn", "V", "O", "O", "Zn", "O", "O", "Zn", "Zn", "Zn", "O", "Zn", "O", "Zn", "Zn", "O", "O", "O", "Zn", "Zn", "O", "O", "O", "Zn", "Zn", "Zn", "O", "O", "Zn", "Zn", "Zn", "O", "O", "O", "O", "O", "O", "Zn", "Zn", "Zn", "Zn", "Zn", "O", "Zn", "O", "Zn", "O", "Zn", "O", "Zn", "O", "Zn", "O", "Zn", "O", "Zn", "O", "Zn", "O", "Zn", "O", "Zn", "O", "Zn", "O", "Zn", "O", "Zn", "O", "Zn", "O", "Zn", "O", "Zn", "O", "Zn", "O", "Zn", "O", "Zn", "O", "Zn", "O", "Zn", "O", "Zn", "O", "Zn", "O", "Zn", "O", "Zn", "O", "Zn", "O", "Zn", "O", "Zn", "O", "Zn", "O", "Zn", "O", "Zn", "O", "Zn", "Zn", "Zn", "Zn", "O", "O", "O", "O", "O", "Zn", "O", "Zn", "Zn", "O", "O", "Zn", "Zn", "Zn", "O", "O", "Zn", "O", "Zn", "O", "O", "O", "Zn", "Zn", "O", "Zn", "O", "Zn", "V", "Zn", "O", "O", "O", "O", "Zn", "Zn", "Zn", "V", "V", "V", "V", "V", "Pt", "Pt", "V", "Pt", "V", "V", "V", "Pt", "V", "Pt", "Pt", "V", "V", "V", "V", "V", "V", "V", "V", "V", "V", "V", "V", "V", "V", "Pt", "Pt", "Pt", "V", "V", "V", "V", "V", "V", "V", "V", "V", "Pt", "Pt", "Pt", "V", "V", "V", "V", "V", "V", "V", "V", "V", "Pt", "Pt", "Pt", "V", "V", "V"], "cartesian_positions_angstrom": [[-4.456, -2.444, -16.26], [-6.099, -7.734, -16.244], [-6.898, -3.344, -16.246], [-4.455, -9.409, -16.183], [-3.642, -6.818, -16.222], [-6.095, -0.741, -16.189], [-2.838, -4.222, -16.177], [-7.69, -5.943, -16.146], [-6.888, -10.299, -16.164], [-5.248, -5.068, -15.125], [-2.045, -1.598, -15.006], [-8.526, -8.58, -14.968], [-6.835, -6.927, -13.898], [-6.138, -2.397, -13.911], [-3.654, -3.222, -13.922], [-4.435, -7.71, -13.864], [-7.636, -4.213, -13.76], [-4.455, -0.667, -13.752], [-2.856, -5.938, -13.733], [-3.71, -10.314, -13.761], [-6.085, -9.533, -13.676], [-5.234, -5.126, -12.643], [-8.551, -8.544, -12.634], [-6.764, -3.11, -12.356], [-3.394, -7.304, -12.349], [-1.926, -1.761, -12.333], [-1.987, -5.074, -12.305], [-7.416, -10.016, -12.144], [-4.678, -2.955, -11.667], [-5.963, -7.4, -11.584], [-4.779, -10.334, -10.385], [-7.92, -7.373, -10.388], [-8.125, -5.348, -10.403], [-1.741, -1.849, -10.327], [-4.728, -0.032, -10.234], [-4.902, -5.194, -10.23], [-4.887, -1.966, -10.066], [-4.95, -7.189, -9.947], [-3.152, -9.797, -9.446], [-3.166, -7.795, -9.456], [-6.638, -2.621, -9.403], [-3.209, -4.638, -9.345], [-6.618, -4.596, -9.333], [-6.369, -9.845, -9.31], [-3.19, -2.654, -9.269], [-6.556, -7.912, -9.054], [-6.462, 0.003, -7.544], [-3.197, -7.232, -7.514], [-6.52, -1.976, -7.507], [-6.516, -5.204, -7.471], [-3.234, -5.249, -7.472], [-3.193, -0.041, -7.439], [-3.236, -2.003, -7.425], [-6.499, -7.177, -7.293], [-8.085, -9.847, -6.564], [-4.868, -4.596, -6.561], [-4.812, -9.81, -6.554], [-1.645, -4.589, -6.51], [-4.9, -2.613, -6.567], [-4.806, -7.824, -6.537], [-1.611, -2.619, -6.506], [-8.137, -7.868, -6.477], [-1.62, -5.224, -4.659], [-8.103, -7.201, -4.636], [-4.859, -5.213, -4.685], [-4.85, -7.197, -4.663], [-8.099, -10.458, -4.678], [-4.863, -1.985, -4.684], [-4.853, -10.435, -4.679], [-1.619, -1.961, -4.652], [-3.239, -7.831, -3.74], [-3.239, -9.811, -3.74], [-6.478, -7.831, -3.74], [-6.478, -9.811, -3.74], [-6.478, -2.605, -3.74], [-6.478, -4.585, -3.74], [-3.239, -2.605, -3.74], [-3.239, -4.585, -3.74], [-6.478, -5.218, -1.87], [-6.478, -7.198, -1.87], [-3.239, -5.218, -1.87], [-3.239, -7.198, -1.87], [-6.478, -10.444, -1.87], [-3.239, -1.973, -1.87], [-3.239, -10.444, -1.87], [-6.478, -1.973, -1.87], [-8.097, -7.831, -0.935], [-8.097, -9.811, -0.935], [-4.858, -7.831, -0.935], [-4.858, -9.811, -0.935], [-4.858, -2.605, -0.935], [-4.858, -4.585, -0.935], [-1.619, -2.605, -0.935], [-1.619, -4.585, -0.935], [-4.858, -5.218, 0.935], [-4.858, -7.198, 0.935], [-1.619, -5.218, 0.935], [-8.097, -7.198, 0.935], [-4.858, -10.444, 0.935], [-1.619, -1.973, 0.935], [-8.097, -10.444, 0.935], [-4.858, -1.973, 0.935], [-6.478, -7.831, 1.87], [-6.478, -9.811, 1.87], [-3.239, -7.831, 1.87], [-3.239, -9.811, 1.87], [-3.239, -2.605, 1.87], [-3.239, -4.585, 1.87], [-6.478, -2.605, 1.87], [-6.478, -4.585, 1.87], [-3.239, -5.218, 3.74], [-3.239, -7.198, 3.74], [-6.478, -5.218, 3.74], [-6.478, -7.198, 3.74], [-3.239, -10.444, 3.74], [-6.478, -1.973, 3.74], [-6.478, -10.444, 3.74], [-3.239, -1.973, 3.74], [-4.86, -7.833, 4.654], [-4.866, -9.811, 4.639], [-8.097, -7.818, 4.682], [-8.083, -9.804, 4.662], [-1.624, -2.624, 4.671], [-1.624, -4.602, 4.699], [-4.852, -2.596, 4.678], [-4.859, -4.574, 4.664], [-1.658, -0.034, 6.465], [-4.86, -5.236, 6.511], [-4.77, 0.013, 6.514], [-1.672, -5.232, 6.58], [-4.896, -7.207, 6.516], [-8.11, -7.216, 6.572], [-4.821, -1.972, 6.569], [-1.623, -2.01, 6.566], [-3.24, -9.774, 7.247], [-6.45, -2.693, 7.418], [-6.482, -4.647, 7.457], [-3.288, -7.805, 7.47], [-6.478, -7.854, 7.491], [-3.295, -4.588, 7.521], [-6.416, -9.85, 7.547], [-3.231, -2.611, 7.568], [-6.462, -0.17, 8.921], [-6.445, -5.26, 9.32], [-6.439, -2.059, 9.294], [-3.406, -7.205, 9.339], [-3.449, -5.222, 9.414], [-6.484, -7.264, 9.38], [-3.12, 0.008, 9.463], [-3.162, -1.971, 9.492], [-8.182, -9.848, 9.949], [-1.692, -4.684, 10.102], [-8.184, -7.867, 10.213], [-1.526, -2.748, 10.288], [-4.995, -4.435, 10.395], [-4.896, -7.888, 10.436], [-4.51, -9.949, 10.332], [-4.844, -2.454, 10.429], [-9.427, -10.102, 11.498], [-7.998, -5.705, 11.703], [-5.2, -1.059, 11.997], [-0.853, -2.669, 12.168], [-5.486, -8.057, 12.268], [-3.649, -6.078, 12.34], [-5.179, -4.615, 12.396], [-2.15, -1.0, 12.612], [-8.393, -8.066, 12.64], [-6.168, -1.918, 13.599], [-4.419, -0.198, 13.77], [-6.121, -8.89, 13.767], [-4.496, -7.132, 13.755], [-1.301, -3.571, 13.778], [-3.654, -9.764, 13.859], [-6.963, -6.124, 13.922], [-2.966, -5.382, 13.917], [-3.721, -2.802, 13.934], [-5.352, -4.467, 15.02], [-2.056, -0.961, 15.11], [-8.577, -7.977, 15.123], [-6.934, -2.746, 16.18], [-6.146, -7.117, 16.19], [-6.944, -9.701, 16.23], [-3.731, -6.237, 16.246], [-6.132, -0.166, 16.229], [-4.512, -1.85, 16.216], [-4.498, -8.823, 16.225], [-2.907, -3.638, 16.258], [-7.758, -5.343, 16.277], [-5.332, -4.485, 17.459], [-2.078, -1.012, 17.455], [-8.573, -7.976, 17.462], [-1.256, -3.617, 18.606], [-4.493, -0.137, 18.617], [-4.512, -7.112, 18.634], [-6.144, -1.874, 18.6], [-6.154, -8.839, 18.628], [-2.922, -5.353, 18.628], [-3.706, -2.742, 18.643], [-3.71, -9.719, 18.65], [-6.943, -6.238, 18.645], [-5.326, -4.489, 19.821], [-2.089, -1.002, 19.823], [-8.564, -7.975, 19.848], [-6.146, -0.153, 21.042], [-6.148, -7.115, 21.053], [-2.906, -3.637, 21.024], [-4.506, -1.862, 21.039], [-4.504, -8.831, 21.044], [-7.744, -5.348, 21.028], [-6.946, -2.745, 21.02], [-6.948, -9.715, 21.041], [-3.704, -6.234, 21.038], [-5.331, -4.489, 22.248], [-2.087, -1.004, 22.248], [-8.56, -7.972, 22.247], [-1.268, -3.626, 23.422], [-4.493, -0.133, 23.46], [-4.499, -7.115, 23.445], [-6.149, -1.864, 23.432], [-6.147, -8.841, 23.458], [-2.911, -5.355, 23.439], [-3.696, -2.755, 23.418], [-3.71, -9.72, 23.44], [-6.951, -6.22, 23.435], [-5.323, -4.488, 24.601], [-2.097, -1.004, 24.611], [-8.565, -7.982, 24.638]]}}], "notes_on_the_results": {"notes": ["at electron barriers under 0.37 eV the Fermi level is inside r²SCAN's own conduction band, whose electrons may hold the barrier up"]}, "run_times": ["structure search with the learned potential PET-MAD (227 atoms): 1,184 s on 16 vCPUs (AMD EPYC).", "r²SCAN relaxation in our DFT code (227 atoms): 845 s on 16 vCPUs (Intel Xeon).", "r²SCAN single point in our DFT code (227 atoms): 1,619 s on 60 vCPUs (Intel Xeon)."]}